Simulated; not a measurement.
{"formula": "NiPS3", "space_group": "R-3", "property": "pair of antisites", "of": {"defect": "P and S on each other's sites", "charge": 0}, "method": {"name": "r²SCAN+rVV10 supercell, relaxed in a fixed cell", "program": "dft", "known_error": "It wasn't checked against measurement; in our tests larger cells changed it by up to 0.52 eV, and may change it by more where the two atoms aren't neighbours or leave their sites."}, "notes": ["Two nearby atoms of unlike elements, from among P and S, were exchanged in an antiferromagnetic supercell of 60 atoms that repeats every 10.9 Å, and all atoms were relaxed in the fixed cell.", "Only the neutral defect was calculated, though in a crystal with a gap a charged one may cost less.", "The remaining notes are on the crystal's structure and ground state.", "Without a U, the gap in r²SCAN+rVV10 of a compound with moments on an open d shell can be several times too narrow.", "r²SCAN+rVV10 can choose the wrong magnetic order, or give one to a crystal that really has none."], "values": {"energy_to_exchange_two_nearby_atoms_eV": 3.25}, "structure": {"cell": {"a": 5.807, "c": 19.025}, "sites": [["Ni", "6c", 0, 0, 0.1666], ["P", "6c", 0, 0, 0.4431], ["S", "18f", 0.0001, 0.3424, 0.4198]], "relaxed_in": "r²SCAN+rVV10", "starting_structure": "a calculated one from the Open Quantum Materials Database"}, "ground_state": {"method": "r²SCAN+rVV10", "program": "dft", "energy_above_hull_meV_per_atom": 0, "magnetic_order": "antiferromagnetic"}, "notes_on_the_results": {"notes": ["The cheapest pair is P–S (2.04 Å), whose exchange takes 3.25 eV.", "The mean distance to the atoms that were nearest to each site goes from 2.07 to 2.12 Å with S on P's site (2 P and 2 S, which end at 2.05 to 2.24 Å) and from 2.04 to 2.05 Å with P on S's site (1 S).", "The crystal's gap in r²SCAN+rVV10 is 1.54 eV, and the swap leaves 2.0 electrons in it, about 0.4 eV above the valence band.", "A learned potential (PET-OMat) gave DFT its first guesses, and found no other low minimum by pushing the atoms around this pair, leaving aside any in which it goes back. Also relaxed: another P–S (2.04 Å), at the same energy; a third P–S (2.04 Å), 0.69 eV higher. The relaxation kept any symmetry that the pair has, which may be all that stops its atoms from going back."]}, "run_times": {"this_property": ["The learned potential PET-OMat, relaxations of a supercell with an antisite pair (60 atoms, 3 defect positions): 72 s on 16 vCPUs (AMD EPYC).", "r²SCAN+rVV10 relaxation in a fixed cell, 4 runs (60 atoms, 8 k-points, spin-polarised): from 51 s (4 steps) to 1.9 min (10 steps) on 16 vCPUs (AMD EPYC), summing to 5.8 min.", "r²SCAN+rVV10 single point, 4 runs (spin-polarised): from 10 s (20 atoms, 24 k-points) to 71 s (60 atoms, 18 k-points) on 16 vCPUs (AMD EPYC), summing to 3.0 min.", "Together these used 2.7 vCPU-hours.", "Its runs, timed or not, include those on the perfect crystal."]}}